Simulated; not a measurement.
{"formula": "Zr3Ni4As4", "space_group": "Pm", "property": "orbital make-up of the electronic states", "method": {"name": "r²SCAN, with Löwdin's projections of the states", "program": "our DFT code", "known_error": "In our tests on 61 crystals, our DFT code and VASP agreed within 0.05 eV on a centre and 1 point on a share nine times in ten, but another choice of orbitals often changes a share by 10 to 60% of itself, and typically moves a centre by 0.1 eV, or by 0.3 for an early metal's d and 0.7 for a metal's p."}, "notes": ["Our DFT code projects the states on free atoms' orbitals, made orthogonal by Löwdin's method, and our own script averages over energy, so counts and shares are approximate.", "A shell's centre is the mean energy of the middle 80% of its filled states, over all its element's atoms, and its marks are the means around their 10% and 90% points. Its count includes its share of the bonds, so a formally empty shell has one too.", "Energies are from the Fermi level, and states are counted down to −12 eV, or −17 for Zr 4d, As 4s and As 4p. A shell may have gaps between its marks, so its centre is a mean and needn't be a level. Weight in a distant band can pull a mark far out, and the centre too.", "Densities of states are of both spins, and are converged to about 5%, except beside narrow peaks and in dips. Those at the Fermi level are averaged over about 0.1 eV, so beside a steep edge they take in its tail.", "The rest of the states lies in shells that aren't named, such as most elements' outer s, or in no orbital, as between the atoms. Most metals' empty p shells aren't projected on, so their neighbours' counts and shares take in part of that weight."], "structure": {"cell": {"a": 6.445, "b": 3.821, "c": 7.204, "beta": 90.36}, "sites": [["Zr", "1a", 0, 0, 0], ["Zr", "1a", 0.4917, 0, 0.8632], ["Zr", "1b", 0.5374, 0.5, 0.4844], ["Ni", "1a", 0.3983, 0, 0.2367], ["Ni", "1a", 0.8749, 0, 0.6185], ["Ni", "1b", 0.1665, 0.5, 0.734], ["Ni", "1b", 0.6567, 0.5, 0.1164], ["As", "1a", 0.24, 0, 0.5464], ["As", "1a", 0.7772, 0, 0.3013], ["As", "1b", 0.2808, 0.5, 0.0742], ["As", "1b", 0.7891, 0.5, 0.7972]], "relaxed_in": "r²SCAN", "starting_structure": "a calculated one from the Open Quantum Materials Database"}, "values": {"filled_shells": {"Zr 4d": {"electrons_per_atom": 3.2, "centre_eV": -3.03, "lower_mark_eV": null, "upper_mark_eV": -0.7}, "Ni 3d": {"electrons_per_atom": 8.9, "centre_eV": -2.25, "lower_mark_eV": -4.0, "upper_mark_eV": -1.0}, "As 4s": {"electrons_per_atom": 1.5, "centre_eV": -12.18, "lower_mark_eV": -13.0, "upper_mark_eV": -8.8}, "As 4p": {"electrons_per_atom": 3.8, "centre_eV": -4.38, "lower_mark_eV": -6.4, "upper_mark_eV": -1.5}}, "states_at_the_fermi_level_per_eV_per_atom": 0.2, "mean_states_per_eV_per_atom_in_ranges_from_the_fermi_level": {"−1.5 to 0 eV": 0.66, "−0.3 to 0 eV": 0.18, "0 to 0.3 eV": 0.56, "0 to 1.5 eV": 0.5}, "shares_at_the_fermi_level_percent": {"Zr 4d": 42, "Ni 3d": 38, "As 4p": 14, "As 4s": 1, "the rest": 5}, "states_at_the_fermi_level_per_eV_per_atom_of_its_element": {"Zr 4d": 0.31, "Ni 3d": 0.21, "As 4s": 0.007, "As 4p": 0.077}}, "ground_state": {"method": "r²SCAN", "program": "our DFT code", "energy_above_hull_meV_per_atom": 40, "magnetic_order": "none"}, "notes_on_the_results": {"notes": ["Part of Zr 4d lies far down, among the s bands, which pull its lower mark down to −7.9 eV, so that isn't given as a value.", "Within 1.5 eV of the Fermi level the density of states, per eV and atom and averaged over about 0.1 eV, is highest (1.11) at the lower end of that range. Within 1.5 eV of the Fermi level it is lowest (0.16) at −0.10 eV."]}, "run_times": {"this_property": ["Our DFT code, r²SCAN single point with density of states (11 atoms, 270 k-points, 1,530-point k-mesh for the density of states): 90 s on 16 vCPUs (AMD EPYC)."]}}